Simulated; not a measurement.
{"property": "migration barrier of a dopant or an impurity", "host": "Al2O3", "host_structure": "θ-phase", "guest": "Br", "defect": "interstitial Br", "charge": -1, "unpaired_electrons": 0, "choice_of_charge": "A rough first look in r²SCAN tried the charges +1 and −1. This one was taken as the lowest of those over part of the gap. It needn't be the stable one at a given Fermi level.", "definition": "The highest point of the lowest path that was found on which the guest can travel without end in at least one direction, counted from the defect's lowest form (a form is a relaxed local minimum), at a fixed charge and spin. As for diffusion in equilibrium, the path needn't pass through that form, though a guest that starts there has to get out of it first. The guest may take a host atom's site while that atom stays beside it (within 3.3 Å for the lowest form, unless the path has a lower one, and about 4.7 Å on the way, or 0.3 Å more in the larger cell). It leaves out the energy to form the defect, and any trapping at others.", "method": "Plane-wave PAW DFT in our DFT code, on the host's r²SCAN lattice, with the supercell fixed and all atoms free. Forms were relaxed from many starts and joined by climbing-image elastic bands, in r²SCAN at 420 eV, in 100 sites with one mean-value k-point. The search then went on from its low forms and hops in 240 sites with the Γ point. In all it took 205 relaxations and 166 bands in r²SCAN. r²SCAN's barrier is from single points on the deciding structures, at 520 eV with one mean-value k-point. HSE06's adds to each of those the change from r²SCAN to HSE06 in the 100-site cell, where both relaxed the forms and the bands. HSE06 had no search of its own. The barrier has no spin polarisation. Single points at 420 eV, with the searches' k-points, then tested the lowest form and the highest saddle against r²SCAN's triplet and, if that lay under 2.5 eV above, against a start with opposite spins. Warnings about magnetism can come from those. A charged cell has a uniform background, and no correction, which would nearly cancel in a barrier. There is no zero-point, thermal, spin–orbit or added dispersion term.", "known_errors": "Against measured barriers of interstitials, r²SCAN missed 13 in covalent semiconductors, mostly silicon, by 0.11 eV on average (at worst 0.75 too low); 5 of H, Li and He in TiO₂, SnO₂ and In₂O₃ by 0.42 eV on average (at worst 1.15 too low); and 10 loosely measured ones, most in nitrides, by 0.43 eV on average (at worst 1.15 too low). HSE06 did about as well. None was of a halogen or in HfO₂, ZrO₂ or Al₂O₃, and a measured barrier can include trapping or be along a harder direction. The search can miss a lower form or path. A second one, with other random starts and twice the effort, moved 3 of 97 barriers by over 0.1 eV. VASP, on the same structures, came within 0.02 eV of 18 r²SCAN barriers of closed-shell defects in hosts with a gap, on average, and 0.11 at worst.", "doubts": ["Some of these results are doubtful; see the notes after them."], "migration_barrier_eV": {"r2SCAN": 1.31, "HSE06": 1.32}, "r2SCAN_barrier_is_for_travel": "along [0 1 0]", "directions": {"about": "These are r²SCAN's as relaxed, and those by extent count from form A. Directions and planes are in the conventional cell, and stand for their equivalents, which together may span more dimensions than one path does. All but the lowest had a lighter search, and so are upper bounds.", "r2SCAN_barriers_by_extent_of_travel_eV": {"along [0 1 0]": 1.31, "within the (2 0 -1) plane": 3.81}, "if_it_never_rests_on_a_host_site": {"r2SCAN_barrier_eV": 0.31, "from_a_form_whose_r2SCAN_energy_is_eV": 1.0, "which_is": "Br between the sites, with a displaced O atom 2.3 Å from it. Nearest to the guest are 1 O at 2.30 Å, 5 Al at 2.34 to 2.56 Å, 4 O at 2.53 to 2.60 Å and 1 Al at 2.87 Å."}}, "path": {"about": "Structures and energies here are r²SCAN's as relaxed, before the final single points, and energies count from form A. A letter stands for all of a form's copies by symmetry, and a hop may be taken either way. Up to five of the lowest forms are listed, with those on the path. Other atoms than those named may lie well off their sites.", "forms": {"A": {"r2SCAN_energy_eV": 0.0, "is": "Br 0.4 Å from a site of O, with a displaced O atom 3.1 Å from it. Nearest to the guest are 3 Al at 2.38 to 2.46 Å, 8 O at 2.79 to 2.95 Å and 2 Al at 2.79 to 2.97 Å."}, "B": {"r2SCAN_energy_eV": 0.64, "is": "Br 0.3 Å from a site of O, with a displaced O atom 2.8 Å from it. Nearest to the guest are 4 Al at 2.32 to 2.45 Å and 4 O at 2.81 to 2.87 Å."}, "C": {"r2SCAN_energy_eV": 0.69, "is": "Br 0.4 Å from a site of O, with a displaced O atom 3.1 Å from it. Nearest to the guest are 4 Al at 2.36 to 2.50 Å and at least 8 O at 2.72 to 2.95 Å."}, "D": {"r2SCAN_energy_eV": 0.95, "is": "Br 0.4 Å from a site of O, with a displaced O atom 3.1 Å from it. Nearest to the guest are 4 Al at 2.35 to 2.52 Å and at least 8 O at 2.71 to 2.93 Å."}, "E": {"r2SCAN_energy_eV": 1.0, "is": "Br between the sites, with a displaced O atom 2.3 Å from it. Nearest to the guest are 1 O at 2.30 Å, 5 Al at 2.34 to 2.56 Å, 4 O at 2.53 to 2.60 Å and 1 Al at 2.87 Å."}}, "hops": [{"hop": 1, "between": ["E", "E"], "largest_moves": "Br by 1.8 Å", "r2SCAN_energies_along_it_eV": [1.0, 1.15, 1.31, 1.21, 1.07, 1.0], "is_the_highest": true}], "a_sequence_of_hops_that_repeats": [1], "at_the_highest_saddle": "Nearest to the guest are 2 Al at 2.30 Å, 2 O at 2.42 Å, 2 Al at 2.60 Å and 4 O at 2.64 to 2.71 Å.", "r2SCAN_top_of_the_lowest_path_found_that_passes_through_A_as_relaxed_eV": 2.03}, "r2SCAN_as_relaxed_by_sites_in_the_supercell_eV": {"100": 1.21, "240": 1.31, "100, for the larger cell's form and saddle": 1.21}, "structures": {"about": "The cells are the host's r²SCAN ones. The atoms are those within 4.5 Å of the guest, in Å from it, as r²SCAN relaxed them. The saddle needn't lie beside the lowest form.", "space_group": "C2/m (12)", "conventional_cell_ang": [[11.807, 0.0, 0.0], [0.0, 2.909, 0.0], [-1.365, 0.0, 5.451]], "supercell_ang": [[2.729, 8.728, -10.903], [2.729, -8.728, -10.903], [-13.171, 0.0, 5.451]], "lowest_form": ["Br 0.00 0.00 0.00", "Al 1.00 -0.02 2.16", "Al 0.74 -1.68 -1.57", "Al 0.86 1.54 -1.71", "O -1.05 1.45 -2.14", "Al -2.24 1.53 -0.66", "O -1.14 -1.56 -2.06", "O -2.16 -1.55 0.98", "O 1.68 1.51 1.76", "O -2.42 1.21 1.09", "O -0.58 -0.09 2.86", "O 0.87 -0.09 -2.80", "O 1.75 -1.54 1.80", "Al -2.46 -1.48 -0.76", "O 0.39 -2.99 -0.29", "O -1.11 2.85 0.15", "O 2.51 -1.54 -1.06", "Al 0.53 2.86 1.19", "O 1.12 2.90 -0.51", "O 2.61 1.26 -1.25", "Al -2.51 -0.13 2.21", "Al 0.76 -2.95 1.43", "O -3.28 0.02 -1.10", "Al -1.00 -0.03 -3.42", "Al 3.52 -0.11 -0.78", "O 3.83 -0.05 0.94", "O -0.61 2.84 2.70", "O -0.53 -2.95 2.68", "Al -2.29 2.90 1.79", "O 0.85 -3.02 -2.81", "O 0.91 2.89 -2.97", "Al 3.52 1.47 2.01", "Al -2.40 -2.99 2.07", "Al 3.21 2.89 -0.81", "Al 3.59 -1.53 2.07", "Al -0.81 1.40 4.13", "Al -0.73 -1.50 4.14"], "highest_saddle": ["Br 0.00 0.00 0.00", "Al -1.82 0.76 -1.18", "Al 1.81 -0.77 1.18", "O 2.18 -0.85 -0.65", "O -2.18 0.84 0.65", "Al 1.71 0.78 -1.79", "Al -1.71 -0.79 1.79", "O -0.42 0.79 -2.49", "O 0.41 -0.80 2.48", "O 1.35 2.25 -0.65", "O -1.35 -2.25 0.65", "Al 1.60 2.17 1.10", "Al -1.60 -2.18 -1.10", "O 2.60 0.77 1.47", "O -2.60 -0.78 -1.47", "O 0.24 2.14 2.30", "O -0.24 -2.15 -2.30", "Al -1.70 2.24 1.77", "Al 1.70 -2.25 -1.77", "O 1.71 -0.69 -3.11", "O -1.71 0.68 3.11", "O -2.59 2.28 -1.51", "O 2.59 -2.28 1.51", "Al 0.15 0.68 3.71", "Al -0.15 -0.68 -3.71", "O -1.26 3.62 0.59", "O 1.26 -3.63 -0.59", "O 3.51 0.86 -1.56", "O -3.51 -0.87 1.56", "Al -1.61 3.67 -1.13", "Al 1.61 -3.67 1.13", "O 1.70 2.19 -3.13", "O -1.70 -2.20 3.13", "Al 4.08 -0.77 -1.11", "Al -4.08 0.76 1.11", "Al -0.17 2.17 -3.74", "Al 0.16 -2.18 3.74", "Al 1.57 3.67 -1.76", "O -0.30 3.66 -2.36", "Al -1.57 -3.68 1.76", "O 0.30 -3.66 2.36"]}, "notes_on_the_results": {"doubts": ["In r²SCAN a form with the displaced host atom further from the guest, or the host further rearranged, lies up to 0.5 eV below the lowest compact form. It isn't the zero here, so the barrier may be too low by that much, or the defect may break up before it travels."]}, "warnings_in_any_run_including_those_set_aside": {"cutoff_below_recommended": "The cutoff of 420 eV is below the recommended 500 eV.", "neb_end_point": "The first end point is at least 0.046 eV higher than another geometry on the same side of the energy maximum, so the barrier from this end point is underestimated.", "barrier_in_doubt": "The path is highest at an end point, so it has no barrier, to the accuracy of force_tolerance.", "lost_moment": "An atom or the cell lost its initial magnetic moment."}, "run_times": ["a first look at one charge, with several r²SCAN relaxations side by side, in our DFT code (101 atoms): 155 s on 16 vCPUs (AMD EPYC).", "a stretch of the search, which is many r²SCAN relaxations and elastic bands, in our DFT code, 3 runs (101 to 241 atoms): 4,022 to 6,155 s each on 16 vCPUs (AMD EPYC).", "r²SCAN single point, in our DFT code, 2 runs (101 atoms): 17 to 18 s each on 16 vCPUs (AMD EPYC).", "r²SCAN single point, at the higher cutoff and on the finer mesh, in our DFT code, 2 runs (241 atoms): 25 to 30 s each on 16 vCPUs (AMD EPYC).", "relaxations in r²SCAN and then in HSE06, in our DFT code (101 atoms): 50 s on 16 vCPUs (AMD EPYC).", "elastic bands in r²SCAN and then in HSE06, with their ends' relaxations, in our DFT code (101 atoms): 248 s on 16 vCPUs (AMD EPYC).", "HSE06 single point, in our DFT code (101 atoms): 37 s on 16 vCPUs (AMD EPYC).", "r²SCAN single points that test a closed shell against spin-polarised states, in our DFT code, 3 runs (101 to 241 atoms): 42 to 103 s each on 16 vCPUs (AMD EPYC)."]}